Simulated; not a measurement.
{"formula": "Ga2Te2S", "space_group": "Cc", "property": "electric field gradients and quadrupole couplings", "method": {"name": "r²SCAN+rVV10", "program": "dft", "known_error": "In our tests on 74 crystals, 83 quadrupole couplings of various elements lay typically 10% from the measured ones, and within 25% four times in five, though small ones can be far off."}, "notes": ["The gradients are for atoms at rest. Vzz is the tensor's principal value of largest size. A coupling is the size of eQVzz/h, for the isotope's tabulated quadrupole moment Q (Stone, IAEA, INDC(NDS)-0833, 2021). A site's number counts its element's sites in the structure's order.", "Spin–orbit coupling is left out, which can move the gradients at and beside Te. In our tests it moved some heavy elements' by next to nothing, and Bi's in Bi₂Se₃ by over half.", "The remaining notes are on the crystal's structure and ground state.", "The gap in r²SCAN+rVV10 is typically 20 to 30% too narrow, by our tests.", "With spin–orbit coupling a gap in r²SCAN+rVV10 is usually too narrow, so it needn't be nearer the real one than the gap without."], "values": {"sites": {"Ga1": {"Vzz_1e21_V_per_m2": -5.0, "asymmetry": 0.2, "Vzz_axis": "towards a neighbouring Te", "isotope": "69Ga", "quadrupole_coupling_size_MHz": 20.7, "highest_NQR_line_MHz": 10.4}, "Ga2": {"Vzz_1e21_V_per_m2": -4.24, "asymmetry": 0.77, "Vzz_axis": "towards a neighbouring Te", "isotope": "69Ga", "quadrupole_coupling_size_MHz": 17.5, "highest_NQR_line_MHz": 9.58}, "Te1": {"Vzz_1e21_V_per_m2": -28.8, "asymmetry": 0.36}, "Te2": {"Vzz_1e21_V_per_m2": -52.1, "asymmetry": 0.42}, "S": {"Vzz_1e21_V_per_m2": -10.9, "asymmetry": 0.26, "isotope": "33S", "quadrupole_coupling_size_MHz": 18.3, "highest_NQR_line_MHz": 9.27}}}, "structure": {"cell": {"a": 12.02, "b": 7.522, "c": 7.362, "beta": 120.33}, "sites": [["Ga", "4a", 0, 0.0523, 0], ["Ga", "4a", 0.1761, 0.4029, 0.5117], ["Te", "4a", 0.0285, 0.3959, 0.1026], ["Te", "4a", 0.2111, 0.1152, 0.7153], ["S", "4a", 0.3703, 0.4449, 0.1327]], "relaxed_in": "r²SCAN+rVV10", "starting_structure": "a calculated one from the Open Quantum Materials Database"}, "ground_state": {"method": "r²SCAN+rVV10", "program": "dft", "energy_above_hull_meV_per_atom": 52, "magnetic_order": "none"}, "notes_on_the_results": {"notes": ["By Löwdin's projections, Ga1's p orbital along the axis of Vzz holds 0.64 electrons, and the two across it 0.56 each on average; Ga2's p orbital along the axis of Vzz holds 0.66 electrons, and the two across it 0.60 each on average. These counts move charge from anions to cations, so they compare only between sites with like neighbours, and to about 0.03 electron. In our tests an imbalance of under 0.2 electron followed the gradient poorly.", "The remaining notes are on the crystal's structure and ground state.", "Another structure of this formula, one from OQMD in space group Cc too but with its atoms arranged differently, lies 19 meV per atom below the crystal."]}, "run_times": {"this_property": ["r²SCAN+rVV10 single point with electric field gradients (10 atoms, 135 k-points): 12 s on 16 vCPUs (AMD EPYC).", "r²SCAN+rVV10 single point (10 atoms, 135 k-points): 16 s on 16 vCPUs (AMD EPYC).", "Together these used 7.5 vCPU-minutes."]}}